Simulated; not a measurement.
{"formula": "CaAg2SbS4", "space_group": "I-4m2", "property": "optical response and colour of a metal", "method": {"name": "r²SCAN", "program": "dft", "known_error": "In our tests on 21 metals, its reflectance near 633 nm missed the measured one by 4 percentage points in the median, but by 19 to 28 in copper, TiN and AuAl₂, and in an earlier test by 38 in VN."}, "notes": ["The spectrum is that of independent particles, without local fields or spin–orbit coupling. The free electrons' damping isn't calculated, but taken as 0.1 eV. The transitions between bands are smeared by 0.1 eV, and their lifetimes, which would smooth peaks and dips, are left out.", "A reflectance is a flat surface's at normal incidence, and the colour is that of its mirror reflection in daylight. They and ε are means over polarisations. The film is free-standing and has that mean ε, and the sunlight is AM1.5G. The sphere is far smaller than the wavelength, and a value for a range is a mean over photon energy. The dip is the lowest clear local minimum from 390 to 750 nm, and its place is only rough.", "r²SCAN puts the filled d bands of Ag too high, so any transitions from them begin too low, in a true metal by some tenths of an eV.", "The lowest plasmon is taken as the first energy at which ε₁ rises through zero with an ε₂ under 2, or under 5 if that zero is sharp. The strongest peak of energy loss can lie far higher. Over 8 eV ε₁ often grazes zero, so the plasmon can be many eV wide, and another zero could have counted. Its energy hasn't been tested against measurement."], "values": {"unscreened_plasma_energy_of_free_electrons_eV": 3.41, "least_unscreened_plasma_energy_over_polarisations_eV": 1.86, "polarisation_of_plasmon_and_onset": "across c", "lowest_plasmon_eV": 17.0, "interband_onset_eV": null, "reflectance_percent": {"450 nm": 33, "550 nm": 27, "633 nm": 31, "650 nm": 33}, "permittivity_at_633_nm": {"ε1": 2.8, "ε2": 5.0}, "dip_in_reflectance": {"wavelength_nm": 570, "reflectance_percent": 26}, "interband_ε2": {"0.5 eV": 14, "0.75 eV": 4.0, "1 eV": 7.0, "1.25 eV": 13, "1.5 eV": 7.6, "2 eV": 4.6, "3 eV": 10, "5 eV": 6.7}, "colour_CIELAB": {"L*": 61, "a*": 1, "b*": -6, "C*": 7}, "sunlight_absorbed_by_an_opaque_piece_percent": 60, "daylight_through_a_10_nm_film_percent": 59, "width_of_hyperbolic_range_eV": 0.01, "absorption_of_a_small_sphere_in_water_um2_per_um3": {"400 to 700 nm": 15, "700 to 1350 nm": 8.6}, "mean_interband_ε2_from_800_to_2500_nm": 8.3}, "structure": {"cell": {"a": 5.409, "c": 11.47}, "sites": [["Ag", "2a", 0, 0, 0], ["Ag", "2c", 0, 0.5, 0.25], ["Ca", "2b", 0, 0, 0.5], ["Sb", "2d", 0, 0.5, 0.75], ["S", "4e", 0, 0, 0.251], ["S", "4f", 0, 0.5, 0.514]], "relaxed_in": "r²SCAN", "starting_structure": "a calculated one from the Alexandria database"}, "ground_state": {"method": "r²SCAN", "program": "dft", "energy_above_hull_meV_per_atom": 70, "magnetic_order": "none"}, "notes_on_the_results": {"notes": ["The free electrons' plasma energy is 3.41 eV (4.0 across c and 1.9 along c). The plasmon is given for light polarised across c, where the crystal conducts best. That polarisation's ε₁ first rises through zero at 0.99 eV, but with an ε₂ of 11 that is too damped to count as a plasmon. The lowest zero that is sharp, or has little loss, is the plasmon at 17.00 eV.", "Up to 8 eV, the mean ε₂ of the transitions between bands has local peaks of 14 at 1.2 eV, 12 at 3.2 eV, 9.4 at 4.4 eV and 6.4 at 7.4 eV. For light polarised across c, the ε₂ of the transitions between bands is already over 1 at 0.3 eV, the lowest energy that is looked at, so no onset is given. A clear window, in which it stays under 1 just above the plasmon, is looked for only where the plasmon lies under 5 eV.", "At 633 nm, depending on the polarisation, it reflects 34% across c and 25% along c, a contrast of 9 points.", "Between 0.5 and 5 eV, a small sphere of it in water absorbs with its most prominent peak at 1.92 eV, where its cross-section for each volume is 18 μm² per μm³ and ε is −0.45 + 6.5i for the polarisation that absorbs most. By 5 eV that cross-section has risen further, to 53. The sphere's plasmon needs ε₁ near −3.5 and a small ε₂.", "From 6.66 eV to 7.50 eV, ε₁ is negative for one polarisation and positive for another, and that is the widest of several such stretches. But to count as hyperbolic it has to be larger in size than ε₂ in both, and no such range is 0.05 eV wide. Within that stretch it comes nearest at 7.04 eV, where ε is 2.4 + 3.9i across c and −1.6 + 5.6i along c."]}, "run_times": {"this_property": ["r²SCAN single point with independent-particle optics (8 atoms, 392 k-points, 196-point k-mesh for the optics, 98 bands, k·p interpolation between the k-points): 45 s on 4 vCPUs (AMD EPYC)."]}}